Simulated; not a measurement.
{"formula": "Hf6Fe2N", "space_group": "P2_1/c", "property": "orbital make-up of the electronic states", "method": {"name": "r²SCAN, with Löwdin's projections of the states", "program": "our DFT code", "known_error": "In our tests on 61 crystals, our DFT code and VASP agreed within 0.05 eV on a centre and 1 point on a share nine times in ten, but another choice of orbitals often changes a share by 10 to 60% of itself, and typically moves a centre by 0.1 eV, or by 0.3 for an early metal's d and 0.7 for a metal's p."}, "notes": ["Our DFT code projects the states on free atoms' orbitals, made orthogonal by Löwdin's method, and our own script averages over energy, so counts and shares are approximate.", "A shell's centre is the mean energy of the middle 80% of its filled states, over all its element's atoms, and its marks are the means around their 10% and 90% points. Its count includes its share of the bonds, so a formally empty shell has one too.", "What a shell has below the lowest energy that is counted, as in the 2s bands of N, O and F, is left out, so its count can be short.", "Energies are from the Fermi level, and states are counted down to −12 eV. A shell may have gaps between its marks, so its centre is a mean and needn't be a level. Weight in a distant band can pull a mark far out, and the centre too.", "Densities of states are of both spins, and are converged to about 5%, except beside narrow peaks and in dips. Those at the Fermi level are averaged over about 0.1 eV, so beside a steep edge they take in its tail.", "The rest of the states lies in shells that aren't named, such as most elements' outer s, or in no orbital, as between the atoms. Most metals' empty p shells aren't projected on, so their neighbours' counts and shares take in part of that weight.", "These states are calculated without spin–orbit coupling, which would split Hf 5d.", "The remaining notes are on the crystal's structure and ground state.", "r²SCAN can give a metal moments that are too large, or that the real one lacks, and can choose the wrong order."], "values": {"filled_shells": {"Hf 5d": {"electrons_per_atom": 3.0, "centre_eV": -2.04, "lower_mark_eV": -4.7, "upper_mark_eV": -0.4}, "Fe 3d": {"electrons_per_atom": 6.9, "centre_eV": -1.88, "lower_mark_eV": -3.0, "upper_mark_eV": -0.7}, "N 2p": {"electrons_per_atom": 4.1, "centre_eV": -5.17, "lower_mark_eV": -6.2, "upper_mark_eV": -2.5}}, "states_at_the_fermi_level_per_eV_per_atom": 0.65, "mean_states_per_eV_per_atom_in_ranges_from_the_fermi_level": {"−1.5 to 0 eV": 0.96, "−0.3 to 0 eV": 0.73, "0 to 0.3 eV": 0.64, "0 to 1.5 eV": 0.75}, "shares_at_the_fermi_level_percent": {"Hf 5d": 62, "Fe 3d": 22, "N 2p": 1, "the rest": 15}, "states_at_the_fermi_level_per_eV_per_atom_of_its_element": {"Hf 5d": 0.6, "Fe 3d": 0.64, "N 2p": 0.055}}, "structure": {"cell": {"a": 5.786, "b": 6.204, "c": 10.374, "beta": 122.34}, "sites": [["Hf", "4e", 0.1188, 0.0358, 0.2446], ["Hf", "4e", 0.2357, 0.6824, 0.0583], ["Hf", "4e", 0.3747, 0.1788, 0.0582], ["Fe", "4e", 0.3057, 0.099, 0.7601], ["N", "2a", 0, 0, 0]], "relaxed_in": "r²SCAN", "starting_structure": "a calculated one from the Alexandria database"}, "ground_state": {"method": "r²SCAN", "program": "our DFT code", "energy_above_hull_meV_per_atom": 118, "magnetic_order": "antiferromagnetic"}, "notes_on_the_results": {"notes": ["Within 1.5 eV of the Fermi level the density of states, per eV and atom and averaged over about 0.1 eV, is highest (1.21) at −1.40 eV. Within 1.5 eV of the Fermi level it is lowest (0.62) at +0.10 eV."]}, "run_times": {"this_property": ["Our DFT code, r²SCAN single point with density of states (36 atoms, 96 k-points, 539-point k-mesh for the density of states, spin-polarised): 17 min on 16 vCPUs (Intel Xeon)."]}}